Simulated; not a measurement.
{"formula": "MgS", "space_group": "Fm-3m", "property": "optical phonons", "units": {"highest phonon at Γ with LO–TO splitting": "cm⁻¹", "LO phonon at Γ": "cm⁻¹", "highest phonon at Γ without LO–TO splitting": "cm⁻¹", "TO phonon at Γ": "cm⁻¹"}, "notes": ["The starting structure is a measured one from the Crystallography Open Database, with 2 atoms in the primitive cell.", "A method without structure_from relaxed the crystal itself. Its time sums all of its runs on this crystal, with any search of magnetic orders. A method with structure_from starts from that ground state, whose runs its time leaves out, and so does one with relaxed_again_from, which then relaxes the crystal by its own method. Runs on elements and free atoms, which many crystals share, are mostly left out too. Machines differ, so like runs' times can differ severalfold. K-points are counted before symmetry."], "caution": "Some of these results are doubtful; see the notes after them.", "calculated": {"learned potentials": [{"method": "PET-MAD, harmonic, on a structure that the potential relaxed and DFT didn't", "program": "the learned potential PET-MAD", "relaxed_again_from": "r²SCAN", "calculation": "harmonic phonons in a learned potential", "values": {"highest phonon at Γ without LO–TO splitting": 241, "TO phonon at Γ": 241}, "vCPU_hours": 0.028, "longest_run": "phonopy, phonon spectrum and thermal properties from given force constants (2 atoms): 3 s on 4 vCPUs (AMD EPYC)"}, {"method": "PET-OMAD, harmonic, on a structure that the potential relaxed and DFT didn't", "program": "the learned potential PET-OMAD", "relaxed_again_from": "r²SCAN", "calculation": "harmonic phonons in a learned potential", "values": {"highest phonon at Γ without LO–TO splitting": 251, "TO phonon at Γ": 251}, "vCPU_hours": 0.022, "longest_run": "phonopy, phonon spectrum and thermal properties from given force constants (2 atoms): 3 s on 4 vCPUs (AMD EPYC)"}, {"method": "PET-OMat, harmonic, on a structure that the potential relaxed and DFT didn't", "program": "the learned potential PET-OMat", "relaxed_again_from": "r²SCAN", "calculation": "harmonic phonons in a learned potential", "values": {"highest phonon at Γ without LO–TO splitting": 231, "TO phonon at Γ": 231}, "vCPU_hours": 0.03, "longest_run": "phonopy, phonon spectrum and thermal properties from given force constants (2 atoms): 3 s on 4 vCPUs (AMD EPYC)"}], "the local density approximation": [{"method": "LDA", "program": "our DFT code", "structure_from": "LDA", "calculation": "lattice dynamics at Γ", "values": {"highest phonon at Γ without LO–TO splitting": 252, "TO phonon at Γ": 252}, "vCPU_hours": 0.0011, "longest_run": "Our DFT code, LDA DFPT Γ-point phonons with their ground state (2 atoms, 7×7×7 k-mesh): 1 s on 4 vCPUs (AMD EPYC)"}, {"method": "LDA", "program": "our DFT code", "structure_from": "LDA", "calculation": "the dielectric response", "values": {"highest phonon at Γ with LO–TO splitting": 404, "LO phonon at Γ": 404}, "vCPU_hours": 0.02, "longest_run": "Our DFT code, LDA DFPT Γ-point phonons, permittivity and Born charges with their ground state (2 atoms, 7×7×7 k-mesh, 8×8×8 k-mesh for the field's response in a reduced basis): 18 s on 4 vCPUs (Intel Xeon)"}], "GGAs": [{"method": "AM05", "program": "VASP 6.6.1", "structure_from": "AM05", "calculation": "lattice dynamics at Γ", "values": {"highest phonon at Γ without LO–TO splitting": 238, "TO phonon at Γ": 238}}, {"method": "BLYP", "program": "our DFT code", "structure_from": "BLYP", "calculation": "lattice dynamics at Γ", "values": {"highest phonon at Γ without LO–TO splitting": 190, "TO phonon at Γ": 190}, "vCPU_hours": 0.0022, "longest_run": "Our DFT code, BLYP DFPT Γ-point phonons with their ground state (2 atoms, 6×6×6 k-mesh): 2 s on 4 vCPUs (AMD EPYC)"}, {"method": "BLYP", "program": "our DFT code", "structure_from": "BLYP", "calculation": "the dielectric response", "values": {"highest phonon at Γ with LO–TO splitting": 377, "LO phonon at Γ": 377}, "vCPU_hours": 0.0067, "longest_run": "Our DFT code, BLYP DFPT Γ-point phonons, permittivity and Born charges with their ground state (2 atoms, 6×6×6 k-mesh, 6×6×6 k-mesh for the field's response in a reduced basis): 6 s on 4 vCPUs (AMD EPYC)"}, {"method": "PBE", "program": "our DFT code", "structure_from": "PBE", "calculation": "the dielectric response", "values": {"highest phonon at Γ with LO–TO splitting": 389, "LO phonon at Γ": 389}, "vCPU_hours": 0.012, "longest_run": "Our DFT code, PBE DFPT Γ-point phonons, permittivity and Born charges with their ground state (2 atoms, 6×6×6 k-mesh, 6×6×6 k-mesh for the field's response in a reduced basis): 11 s on 4 vCPUs (Intel Xeon)"}, {"method": "PBE", "program": "our DFT code", "structure_from": "PBE", "calculation": "lattice dynamics at Γ", "values": {"highest phonon at Γ without LO–TO splitting": 223, "TO phonon at Γ": 223}, "vCPU_hours": 0.0056, "longest_run": "Our DFT code, PBE DFPT Γ-point phonons with their ground state (2 atoms, 6×6×6 k-mesh): 5 s on 4 vCPUs (Intel Xeon)"}, {"method": "PBEsol", "program": "our DFT code", "structure_from": "PBEsol", "calculation": "lattice dynamics at Γ", "values": {"highest phonon at Γ without LO–TO splitting": 242, "TO phonon at Γ": 242}, "vCPU_hours": 0.0022, "longest_run": "Our DFT code, PBEsol DFPT Γ-point phonons with their ground state (2 atoms, 7×7×7 k-mesh): 2 s on 4 vCPUs (Intel Xeon)"}, {"method": "PBEsol", "program": "our DFT code", "structure_from": "PBEsol", "calculation": "the dielectric response", "values": {"highest phonon at Γ with LO–TO splitting": 397, "LO phonon at Γ": 397}, "vCPU_hours": 0.0044, "longest_run": "Our DFT code, PBEsol DFPT Γ-point phonons, permittivity and Born charges with their ground state (2 atoms, 7×7×7 k-mesh, 8×8×8 k-mesh for the field's response in a reduced basis): 4 s on 4 vCPUs (AMD EPYC)"}, {"method": "revPBE", "program": "our DFT code", "structure_from": "revPBE", "calculation": "lattice dynamics at Γ", "values": {"highest phonon at Γ without LO–TO splitting": 213, "TO phonon at Γ": 213}, "vCPU_hours": 0.0022, "longest_run": "Our DFT code, revPBE DFPT Γ-point phonons with their ground state (2 atoms, 6×6×6 k-mesh): 2 s on 4 vCPUs (Intel Xeon)"}, {"method": "revPBE", "program": "our DFT code", "structure_from": "revPBE", "calculation": "the dielectric response", "values": {"highest phonon at Γ with LO–TO splitting": 384, "LO phonon at Γ": 384}, "vCPU_hours": 0.0044, "longest_run": "Our DFT code, revPBE DFPT Γ-point phonons, permittivity and Born charges with their ground state (2 atoms, 6×6×6 k-mesh, 6×6×6 k-mesh for the field's response in a reduced basis): 4 s on 4 vCPUs (AMD EPYC)"}, {"method": "RPBE", "program": "our DFT code", "structure_from": "RPBE", "calculation": "lattice dynamics at Γ", "values": {"highest phonon at Γ without LO–TO splitting": 210, "TO phonon at Γ": 210}, "vCPU_hours": 0.0011, "longest_run": "Our DFT code, RPBE DFPT Γ-point phonons with their ground state (2 atoms, 6×6×6 k-mesh): 1 s on 4 vCPUs (AMD EPYC)"}, {"method": "RPBE", "program": "our DFT code", "structure_from": "RPBE", "calculation": "the dielectric response", "values": {"highest phonon at Γ with LO–TO splitting": 382, "LO phonon at Γ": 382}, "vCPU_hours": 0.0067, "longest_run": "Our DFT code, RPBE DFPT Γ-point phonons, permittivity and Born charges with their ground state (2 atoms, 6×6×6 k-mesh, 6×6×6 k-mesh for the field's response in a reduced basis): 6 s on 4 vCPUs (Intel Xeon)"}], "GGAs with dispersion forces": [{"method": "BEEF-vdW", "program": "VASP 6.6.1", "structure_from": "BEEF-vdW", "calculation": "lattice dynamics at Γ", "values": {"highest phonon at Γ without LO–TO splitting": 218, "TO phonon at Γ": 218}}, {"method": "optB86b-vdW", "program": "VASP 6.6.1", "structure_from": "optB86b-vdW", "calculation": "lattice dynamics at Γ", "values": {"highest phonon at Γ without LO–TO splitting": 237, "TO phonon at Γ": 237}}, {"method": "optB88-vdW", "program": "VASP 6.6.1", "structure_from": "optB88-vdW", "calculation": "lattice dynamics at Γ", "values": {"highest phonon at Γ without LO–TO splitting": 228, "TO phonon at Γ": 228}}, {"method": "PBE+D3", "program": "our DFT code", "structure_from": "PBE+D3", "calculation": "the dielectric response", "values": {"highest phonon at Γ with LO–TO splitting": 407, "LO phonon at Γ": 407}, "vCPU_hours": 0.0078, "longest_run": "Our DFT code, PBE+D3 DFPT Γ-point phonons, permittivity and Born charges with their ground state (2 atoms, 7×7×7 k-mesh, 8×8×8 k-mesh for the field's response in a reduced basis): 7 s on 4 vCPUs (Intel Xeon)"}, {"method": "PBE+D3", "program": "our DFT code", "structure_from": "PBE+D3", "calculation": "lattice dynamics at Γ", "values": {"highest phonon at Γ without LO–TO splitting": 253, "TO phonon at Γ": 253}, "vCPU_hours": 0.0022, "longest_run": "Our DFT code, PBE+D3 DFPT Γ-point phonons with their ground state (2 atoms, 7×7×7 k-mesh): 2 s on 4 vCPUs (Intel Xeon)"}, {"method": "rev-vdW-DF2", "program": "VASP 6.6.1", "structure_from": "rev-vdW-DF2", "calculation": "lattice dynamics at Γ", "values": {"highest phonon at Γ without LO–TO splitting": 234, "TO phonon at Γ": 234}}, {"method": "revPBE+D3", "program": "our DFT code", "structure_from": "revPBE+D3", "calculation": "lattice dynamics at Γ", "values": {"highest phonon at Γ without LO–TO splitting": 271, "TO phonon at Γ": 271}, "vCPU_hours": 0.0067, "longest_run": "Our DFT code, revPBE+D3 DFPT Γ-point phonons with their ground state (2 atoms, 7×7×7 k-mesh): 6 s on 4 vCPUs (Intel Xeon)"}, {"method": "revPBE+D3", "program": "our DFT code", "structure_from": "revPBE+D3", "calculation": "the dielectric response", "values": {"highest phonon at Γ with LO–TO splitting": 420, "LO phonon at Γ": 420}, "vCPU_hours": 0.021, "longest_run": "Our DFT code, revPBE+D3 DFPT Γ-point phonons, permittivity and Born charges with their ground state (2 atoms, 7×7×7 k-mesh, 8×8×8 k-mesh for the field's response in a reduced basis): 19 s on 4 vCPUs (Intel Xeon)"}, {"method": "rVV10", "program": "VASP 6.6.1", "structure_from": "rVV10", "calculation": "lattice dynamics at Γ", "values": {"highest phonon at Γ without LO–TO splitting": 216, "TO phonon at Γ": 216}}, {"method": "vdW-DF-cx", "program": "VASP 6.6.1", "structure_from": "vdW-DF-cx", "calculation": "lattice dynamics at Γ", "values": {"highest phonon at Γ without LO–TO splitting": 240, "TO phonon at Γ": 240}}, {"method": "vdW-DF2", "program": "VASP 6.6.1", "structure_from": "vdW-DF2", "calculation": "lattice dynamics at Γ", "values": {"highest phonon at Γ without LO–TO splitting": 186, "TO phonon at Γ": 186}}, {"method": "vdW-DF3-opt2", "program": "VASP 6.6.1", "structure_from": "vdW-DF3-opt2", "calculation": "lattice dynamics at Γ", "values": {"highest phonon at Γ without LO–TO splitting": 237, "TO phonon at Γ": 237}}], "meta-GGAs": [{"method": "LAK", "program": "VASP 6.6.1", "structure_from": "LAK", "calculation": "lattice dynamics at Γ", "values": {"highest phonon at Γ without LO–TO splitting": 222, "TO phonon at Γ": 222}}, {"method": "MS2", "program": "VASP 6.6.1", "structure_from": "MS2", "calculation": "lattice dynamics at Γ", "values": {"highest phonon at Γ without LO–TO splitting": 237, "TO phonon at Γ": 237}}, {"method": "OFR2", "program": "VASP 6.6.1", "structure_from": "OFR2", "calculation": "lattice dynamics at Γ", "values": {"highest phonon at Γ without LO–TO splitting": 249, "TO phonon at Γ": 249}}, {"method": "revTPSS", "program": "VASP 6.6.1", "structure_from": "revTPSS", "calculation": "lattice dynamics at Γ", "values": {"highest phonon at Γ without LO–TO splitting": 239, "TO phonon at Γ": 239}}, {"method": "r²SCAN", "program": "our DFT code", "structure_from": "r²SCAN", "calculation": "lattice dynamics at Γ", "values": {"highest phonon at Γ without LO–TO splitting": 236, "TO phonon at Γ": 236}, "vCPU_hours": 0.0033, "longest_run": "Our DFT code, r²SCAN DFPT Γ-point phonons with their ground state (2 atoms, 6×6×6 k-mesh): 3 s on 4 vCPUs (AMD EPYC)"}, {"method": "r²SCAN", "program": "our DFT code", "structure_from": "r²SCAN", "calculation": "the dielectric response", "values": {"highest phonon at Γ with LO–TO splitting": 407, "LO phonon at Γ": 407}, "vCPU_hours": 0.011, "longest_run": "Our DFT code, r²SCAN DFPT Γ-point phonons, permittivity and Born charges with their ground state (2 atoms, 6×6×6 k-mesh, 6×6×6 k-mesh for the field's response in a reduced basis): 10 s on 4 vCPUs (AMD EPYC)"}, {"method": "r²SCAN", "program": "VASP 6.6.1", "structure_from": "r²SCAN", "calculation": "the dielectric response", "notes": ["VASP calculated the response to a field from finite fields, and the vibrations at Γ from displacements in r²SCAN, for the crystal as our DFT code relaxed it."], "values": {"highest phonon at Γ with LO–TO splitting": 407, "LO phonon at Γ": 407}}, {"method": "r²SCAN+D3", "program": "our DFT code", "structure_from": "r²SCAN+D3", "calculation": "lattice dynamics at Γ", "values": {"highest phonon at Γ without LO–TO splitting": 250, "TO phonon at Γ": 250}, "vCPU_hours": 0.0067, "longest_run": "Our DFT code, r²SCAN+D3 DFPT Γ-point phonons with their ground state (2 atoms, 7×7×7 k-mesh): 6 s on 4 vCPUs (AMD EPYC)"}, {"method": "r²SCAN+D3", "program": "our DFT code", "structure_from": "r²SCAN+D3", "calculation": "the dielectric response", "values": {"highest phonon at Γ with LO–TO splitting": 415, "LO phonon at Γ": 415}, "vCPU_hours": 0.013, "longest_run": "Our DFT code, r²SCAN+D3 DFPT Γ-point phonons, permittivity and Born charges with their ground state (2 atoms, 7×7×7 k-mesh, 8×8×8 k-mesh for the field's response in a reduced basis): 12 s on 4 vCPUs (AMD EPYC)"}, {"method": "r²SCAN+D4", "program": "our DFT code", "structure_from": "r²SCAN+D4", "calculation": "lattice dynamics at Γ", "values": {"highest phonon at Γ without LO–TO splitting": 244, "TO phonon at Γ": 244}, "vCPU_hours": 0.0033, "longest_run": "Our DFT code, r²SCAN+D4 finite-difference Γ-point phonons with their ground state (2 atoms, 7×7×7 k-mesh): 3 s on 4 vCPUs (AMD EPYC)"}, {"method": "r²SCAN+D4", "program": "our DFT code", "structure_from": "r²SCAN+D4", "calculation": "the dielectric response", "values": {"highest phonon at Γ with LO–TO splitting": 412, "LO phonon at Γ": 412}, "vCPU_hours": 0.012, "longest_run": "Our DFT code, r²SCAN DFPT permittivity and Born charges with their ground state (2 atoms, 7×7×7 k-mesh, 8×8×8 k-mesh for the field's response in a reduced basis): 8 s on 4 vCPUs (AMD EPYC)"}, {"method": "r²SCAN+rVV10", "program": "our DFT code", "structure_from": "r²SCAN+rVV10", "calculation": "lattice dynamics at Γ", "values": {"highest phonon at Γ without LO–TO splitting": 244, "TO phonon at Γ": 244}, "vCPU_hours": 0.017, "longest_run": "Our DFT code, r²SCAN+rVV10 finite-difference Γ-point phonons with their ground state (2 atoms, 6×6×6 k-mesh): 15 s on 4 vCPUs (Intel Xeon)"}, {"method": "r²SCAN+rVV10", "program": "our DFT code", "structure_from": "r²SCAN+rVV10", "calculation": "the dielectric response", "values": {"highest phonon at Γ with LO–TO splitting": 411, "LO phonon at Γ": 411}, "vCPU_hours": 0.026, "longest_run": "Our DFT code, r²SCAN+rVV10 finite-difference Γ-point phonons with their ground state (2 atoms, 6×6×6 k-mesh): 15 s on 4 vCPUs (Intel Xeon)"}, {"method": "r²SCAN-L", "program": "VASP 6.6.1", "structure_from": "r²SCAN-L", "calculation": "lattice dynamics at Γ", "values": {"highest phonon at Γ without LO–TO splitting": 241, "TO phonon at Γ": 241}}, {"method": "SCAN", "program": "VASP 6.6.1", "structure_from": "SCAN", "calculation": "lattice dynamics at Γ", "values": {"highest phonon at Γ without LO–TO splitting": 239, "TO phonon at Γ": 239}}], "hybrid functionals": [{"method": "B3LYP", "program": "our DFT code", "structure_from": "B3LYP", "calculation": "lattice dynamics at Γ", "values": {"highest phonon at Γ without LO–TO splitting": 202, "TO phonon at Γ": 202}, "vCPU_hours": 0.049, "longest_run": "Our DFT code, B3LYP DFPT Γ-point phonons with their ground state (2 atoms, 6×6×6 k-mesh): 11 s on 16 vCPUs (Intel Xeon)"}, {"method": "B3LYP", "program": "our DFT code", "structure_from": "B3LYP", "calculation": "the dielectric response", "values": {"highest phonon at Γ with LO–TO splitting": 396, "LO phonon at Γ": 396}, "vCPU_hours": 0.2, "longest_run": "Our DFT code, B3LYP DFPT permittivity and Born charges with their ground state (2 atoms, 7×7×7 k-mesh): 22 s on 16 vCPUs (Intel Xeon)"}, {"method": "HSE06", "program": "our DFT code", "structure_from": "HSE06", "calculation": "lattice dynamics at Γ", "values": {"highest phonon at Γ without LO–TO splitting": 233, "TO phonon at Γ": 233}, "vCPU_hours": 0.044, "longest_run": "Our DFT code, HSE06 DFPT Γ-point phonons with their ground state (2 atoms, 6×6×6 k-mesh): 10 s on 16 vCPUs (AMD EPYC)"}, {"method": "HSE06", "program": "our DFT code", "structure_from": "HSE06", "calculation": "the dielectric response", "values": {"highest phonon at Γ with LO–TO splitting": 407, "LO phonon at Γ": 407}, "vCPU_hours": 0.15, "longest_run": "Our DFT code, HSE06 DFPT permittivity and Born charges with their ground state (2 atoms, 4×4×4 k-mesh, 4×4×4 k-mesh for the field's response in a reduced basis, 4×4×4 k-mesh for the exact exchange in that response): 18 s on 16 vCPUs (Intel Xeon)"}, {"method": "HSE06+D3", "program": "our DFT code", "structure_from": "HSE06+D3", "calculation": "lattice dynamics at Γ", "values": {"highest phonon at Γ without LO–TO splitting": 267, "TO phonon at Γ": 267}, "vCPU_hours": 0.18, "longest_run": "Our DFT code, HSE06+D3 DFPT Γ-point phonons with their ground state (2 atoms, 7×7×7 k-mesh): 40 s on 16 vCPUs (Intel Xeon)"}, {"method": "HSE06+D3", "program": "our DFT code", "structure_from": "HSE06+D3", "calculation": "the dielectric response", "values": {"highest phonon at Γ with LO–TO splitting": 428, "LO phonon at Γ": 428}, "vCPU_hours": 0.26, "longest_run": "Our DFT code, HSE06+D3 DFPT Γ-point phonons with their ground state (2 atoms, 7×7×7 k-mesh): 40 s on 16 vCPUs (Intel Xeon)"}, {"method": "HSEsol", "program": "our DFT code", "structure_from": "HSEsol", "calculation": "lattice dynamics at Γ", "values": {"highest phonon at Γ without LO–TO splitting": 245, "TO phonon at Γ": 245}, "vCPU_hours": 0.049, "longest_run": "Our DFT code, HSEsol DFPT Γ-point phonons with their ground state (2 atoms, 7×7×7 k-mesh): 11 s on 16 vCPUs (AMD EPYC)"}, {"method": "HSEsol", "program": "our DFT code", "structure_from": "HSEsol", "calculation": "the dielectric response", "values": {"highest phonon at Γ with LO–TO splitting": 413, "LO phonon at Γ": 413}, "vCPU_hours": 0.15, "longest_run": "Our DFT code, HSEsol DFPT permittivity and Born charges with their ground state (2 atoms, 4×4×4 k-mesh, 4×4×4 k-mesh for the field's response in a reduced basis, 4×4×4 k-mesh for the exact exchange in that response): 20 s on 16 vCPUs (Intel Xeon)"}, {"method": "PBE0", "program": "our DFT code", "structure_from": "PBE0", "calculation": "lattice dynamics at Γ", "values": {"highest phonon at Γ without LO–TO splitting": 233, "TO phonon at Γ": 233}, "vCPU_hours": 0.11, "longest_run": "Our DFT code, PBE0 DFPT Γ-point phonons with their ground state (2 atoms, 6×6×6 k-mesh): 25 s on 16 vCPUs (Intel Xeon)"}, {"method": "PBE0", "program": "our DFT code", "structure_from": "PBE0", "calculation": "the dielectric response", "values": {"highest phonon at Γ with LO–TO splitting": 408, "LO phonon at Γ": 408}, "vCPU_hours": 0.27, "longest_run": "Our DFT code, PBE0 DFPT permittivity and Born charges with their ground state (2 atoms, 7×7×7 k-mesh): 27 s on 16 vCPUs (Intel Xeon)"}, {"method": "r²SCAN0", "program": "our DFT code", "structure_from": "r²SCAN0", "calculation": "lattice dynamics at Γ", "values": {"highest phonon at Γ without LO–TO splitting": 239, "TO phonon at Γ": 239}, "vCPU_hours": 0.067, "longest_run": "Our DFT code, r²SCAN0 DFPT Γ-point phonons with their ground state (2 atoms, 6×6×6 k-mesh): 15 s on 16 vCPUs (Intel Xeon)"}, {"method": "r²SCAN0", "program": "our DFT code", "structure_from": "r²SCAN0", "calculation": "the dielectric response", "values": {"highest phonon at Γ with LO–TO splitting": 417, "LO phonon at Γ": 417}, "vCPU_hours": 0.18, "longest_run": "Our DFT code, r²SCAN0 DFPT Γ-point phonons with their ground state (2 atoms, 6×6×6 k-mesh): 15 s on 16 vCPUs (Intel Xeon)"}, {"method": "r²SCANh", "program": "our DFT code", "structure_from": "r²SCANh", "calculation": "lattice dynamics at Γ", "values": {"highest phonon at Γ without LO–TO splitting": 237, "TO phonon at Γ": 237}, "vCPU_hours": 0.071, "longest_run": "Our DFT code, r²SCANh DFPT Γ-point phonons with their ground state (2 atoms, 6×6×6 k-mesh): 16 s on 16 vCPUs (Intel Xeon)"}, {"method": "r²SCANh", "program": "our DFT code", "structure_from": "r²SCANh", "calculation": "the dielectric response", "values": {"highest phonon at Γ with LO–TO splitting": 411, "LO phonon at Γ": 411}, "vCPU_hours": 0.21, "longest_run": "Our DFT code, r²SCANh DFPT permittivity and Born charges with their ground state (2 atoms, 7×7×7 k-mesh): 22 s on 16 vCPUs (Intel Xeon)"}]}, "notes_on_the_results": {"notes_on_several_methods": [{"methods": ["LDA in our DFT code, on the structure from LDA", "BLYP in our DFT code, on the structure from BLYP", "PBE in our DFT code, on the structure from PBE", "PBEsol in our DFT code, on the structure from PBEsol", "revPBE in our DFT code, on the structure from revPBE", "RPBE in our DFT code, on the structure from RPBE", "r²SCAN in our DFT code, on the structure from r²SCAN"], "note": "The k-mesh may be coarse for the vibrations. It wasn't refined further, since a small error in their forces would change the static permittivity by under 4%."}]}}